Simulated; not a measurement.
{"formula": "Cu4SiP8", "space_group": "I4_1/a", "property": "point defect", "of": {"defect": "Se on P's site", "site": ["P", "16f", 0.0886, 0.1356, 0.3715]}, "method": {"name": "r²SCAN supercell at one k-point, searched from several starting structures in PBEsol, corrected for its size, and set against HSE06's band edges", "program": "VASP 6.6.1, with our DFT code for the band edges and the permittivity, and pydefect 0.10.1 for the correction", "known_error": "Twenty donors' levels were 0.15 eV from measured ones on average, but the seven deeper than 0.1 eV were 0.4 off and the worst 1.4; formation energies were 0.5 eV off for Schottky and Frenkel pairs, nearly all in halides, and a like calculation of neutral oxygen vacancies was 0.8 eV off."}, "notes": ["Charges from +1 to −1 were calculated, in a supercell of 78 atoms whose images lie 12.1 Å apart. There, at one mean-value k-point, away from Γ, VASP relaxed twelve defect structures with PBEsol, and then, with r²SCAN, the best at each charge that the defect held. A relaxation stops, often at its first step in the second functional, once it is predicted to gain under 4 meV more in the first or 8 meV in the second, and that gain is counted. One that runs out of steps may have up to 50 meV left. The size correction (after Kumagai and Oba) uses a static permittivity of 15.1 to 15.5 by axis. Of two sites it is on the one that is lowest at a charge of +1, by 0.54 eV in PBEsol. Its other charges were started only there, and on another site its levels may differ.", "The remaining notes are on the crystal's structure and ground state.", "The gap in r²SCAN is typically 20 to 30% too narrow, by our tests."], "caution": "Some of these results are doubtful; see the notes after them.", "values": {"host_band_gap_eV": 1.92, "stable_charges": [1, 0, -1], "transition_levels": [{"charges": "+1/0", "above_valence_band_eV": 1.33, "below_conduction_band_eV": 0.6}, {"charges": "0/-1", "above_valence_band_eV": 1.55, "below_conduction_band_eV": 0.37}], "formation_energy_with_fermi_level_at_valence_band_top_eV": {"+1": 0.11, "0": 1.43, "-1": 2.98}, "formation_energy_with_fermi_level_in_mid_gap_eV": 1.07, "growth_for_these_energies": {"favours_the_defect": "most", "chemical_potentials_from_elements_at_0_K_eV": {"Se": -0.55, "P": -0.22}, "in_equilibrium_with": ["the phases into which the crystal would decompose, in its place", "solid Cu₂P from Alexandria", "solid CuP₂ from the Materials Project", "solid CuSi₂P₃ from Alexandria", "solid Cu₃SiSe₄ from OQMD"]}, "unpaired_electrons": {"+1": 0, "0": 1, "-1": 0}, "capture_of_a_carrier": {"charge_before": 0, "captures": "hole", "zero_phonon_line_eV": 1.33, "relaxation_energy_eV": 0.4, "mean_phonon_energy_meV": 24, "huang_rhys_factor": 16.3, "classical_barrier_to_nonradiative_capture_eV": 0.55, "emission_peak_if_radiative_eV": 0.93, "emission_width_at_300_K_eV": 0.35}}, "structure": {"origin_choice": 2, "cell": {"a": 12.182, "c": 5.7}, "sites": [["Cu", "16f", 0.0121, 0.0481, 0.6893], ["Si", "4a", 0, 0.25, 0.125], ["P", "16f", 0.0886, 0.1356, 0.3715], ["P", "16f", 0.1536, 0.4776, 0.1041]], "relaxed_in": "r²SCAN", "starting_structure": "a calculated one from the Materials Project"}, "ground_state": {"method": "r²SCAN", "program": "our DFT code", "energy_above_hull_meV_per_atom": 8, "magnetic_order": "none"}, "notes_on_the_results": {"notes": ["Aligned by the mean electrostatic potential, HSE06's valence-band top lies 0.41 eV below r²SCAN's, and its conduction-band bottom 0.08 eV above r²SCAN's, whose gap is 1.43 eV with the supercell's settings. Unless it is said below, a deep level stays put while those edges move, so its depth changes by that edge's shift.", "At a charge of +1, it has 1 P at 2.31 Å, 1 Si at 2.39 Å and 2 Cu at 2.48 Å, where P had 1 P at 2.18 Å, 1 Si at 2.25 Å and 3 Cu at 2.30 to 2.58 Å (of which 1 Cu is now 2.86 Å away). At a charge of 0, with one unpaired electron and 65% of the atoms' spin on one P and one Se, it has 1 Si at 2.31 Å, 3 Cu at 2.39 to 2.78 Å and 1 P at 2.68 Å, where P had 1 P at 2.18 Å, 1 Si at 2.25 Å and 3 Cu at 2.30 to 2.58 Å. At a charge of −1, it has 1 Si at 2.27 Å and 3 Cu at 2.38 to 2.68 Å, where P had 1 P at 2.18 Å, 1 Si at 2.25 Å and 3 Cu at 2.30 to 2.58 Å (of which 1 P is now 3.10 Å away), and one P atom has moved 0.8 Å away from the defect's site.", "These energies put the crystal 8 meV per atom above its competing phases of other formulas, which is within the functional's error, so it is taken as level with them, which narrows the chemical potentials' range or fixes them.", "At a charge of 0 the defect can capture a hole from the valence-band top, which frees 1.33 eV. The atoms then move, by 2.6 amu^½ Å in mass-weighted distance, and give 0.40 eV to phonons, so the emission peaks at 0.93 eV. By the forces that set off that motion, the phonons' mean energy is 24 meV, and so the Huang–Rhys factor is 16. That makes the band 0.23 eV wide at half its height in the cold, and 0.35 eV at 300 K. The two states' parabolas cross 0.55 eV up, which is the classical barrier to capture without light. Any error in HSE06's gap passes into these energies. Stiff modes rule the phonons' mean energy, so the Huang–Rhys factor is a lower bound. In our tests in GaN, this method's emission peaks were 0.15 to 0.9 eV too low.", "The charge 0 is stable by only 0.11 eV, which is within this method's error, so it may not be stable at all. Only the nearest neighbours are listed, so longer bonds may be left out."]}, "run_times": {"this_property": ["Our DFT code, r²SCAN single point (26 atoms, 24 k-points): 16 s on 4 vCPUs (AMD EPYC).", "Our DFT code, HSE06 single point with band energies (26 atoms, 45 k-points, bands at 4 k-points): 5.0 min on 16 vCPUs (AMD EPYC).", "Our DFT code, r²SCAN single point with band energies (26 atoms, 45 k-points, bands at 4 k-points): 15 s on 4 vCPUs (AMD EPYC).", "Our DFT code, r²SCAN DFPT Γ-point phonons, permittivity and Born charges with their ground state (26 atoms, 45 k-points, further k-points of its own for the field's response): 1.7 min on 16 vCPUs (AMD EPYC).", "pydefect, finite-size charge corrections, 14 runs: 2 to 3 s each on 4 vCPUs (AMD EPYC), summing to 30 s.", "Its runs, timed or not, include those on the perfect crystal, and any on an element, but not those behind its hull of competing phases."]}}